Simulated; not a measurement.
{"formula": "TiCu9In2", "space_group": "R-3m", "property": "Bader charges", "method": {"name": "r²SCAN, with Bader's analysis of the density", "program": "our DFT code", "known_error": "In our tests on over 100 crystals, our DFT code's and VASP's mean charges of an element differed by 0.01 e in the median, and by about 0.3 e at most, in perchlorates, where our DFT code's match a calculation with all the electrons."}, "notes": ["Sites are numbered by element in the order of the structure's list, and are given only where an element's atoms differ by 0.05 e or more.", "A Bader charge is not an oxidation state: in a salt it's usually smaller, and in an alloy it also counts how the atoms share the space.", "Our own script averages the atoms' charges, and gives any maximum of the density on a bond between two like atoms of a non-metal or metalloid to those atoms.", "Electrons between the atoms, as in an electride, count as an atom's unless the density has a maximum there.", "The remaining notes are on the crystal's structure and ground state.", "r²SCAN can give a metal moments that are too large, or that the real one lacks, and can choose the wrong order."], "values": {"mean_charges_e": {"Ti": 1.42, "Cu": -0.24, "In": 0.37}, "charges_of_unlike_sites_e": {"Cu1": -0.19, "Cu2": -0.33, "Cu3": -0.22}, "mean_basin_volumes_Å3": {"Ti": 12.3, "Cu": 13.1, "In": 17.9}}, "structure": {"cell": {"a": 4.885, "c": 24.05}, "sites": [["Ti", "3a", 0, 0, 0], ["Cu", "3b", 0, 0, 0.5], ["Cu", "6c", 0, 0, 0.3336], ["Cu", "18h", 0.1653, 0.8347, 0.2506], ["In", "6c", 0, 0, 0.1374]], "relaxed_in": "r²SCAN", "starting_structure": "a calculated one from the Alexandria database"}, "ground_state": {"method": "r²SCAN", "program": "our DFT code", "energy_above_hull_meV_per_atom": 77, "magnetic_order": "antiferromagnetic"}, "run_times": {"this_property": ["Our DFT code, r²SCAN single point with Bader charges (24 atoms, 250 k-points, spin-polarised): 3.0 min on 16 vCPUs (Intel Xeon)."]}}